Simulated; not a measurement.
{"formula": "Sr5O4", "space_group": "I4/m", "property": "electric field gradients and quadrupole couplings", "method": {"name": "r²SCAN", "program": "dft", "known_error": "In our tests on 74 crystals, 83 quadrupole couplings of various elements lay typically 10% from the measured ones, and within 25% four times in five, though small ones can be far off."}, "notes": ["The gradients are for atoms at rest. Vzz is the tensor's principal value of largest size. A coupling is the size of eQVzz/h, for the isotope's tabulated quadrupole moment Q (Stone, IAEA, INDC(NDS)-0833, 2021). A site's number counts its element's sites in the structure's order."], "caution": "The crystal's structure or ground state is in some doubt; see the notes after the results.", "values": {"sites": {"Sr1": {"Vzz_1e21_V_per_m2": 2.36, "asymmetry": 0.0, "isotope": "87Sr", "quadrupole_coupling_size_MHz": 17.4, "highest_NQR_line_MHz": 2.91}, "Sr2": {"Vzz_1e21_V_per_m2": 0.59, "asymmetry": 0.69, "isotope": "87Sr", "quadrupole_coupling_size_MHz": 4.32, "highest_NQR_line_MHz": 0.691}, "O": {"Vzz_1e21_V_per_m2": -0.7, "asymmetry": 0.66, "Vzz_axis": "at right angles to c (towards a neighbouring Sr)", "isotope": "17O", "quadrupole_coupling_size_MHz": 0.435, "highest_NQR_line_MHz": 0.122}}}, "structure": {"cell": {"a": 8.327, "c": 5.234}, "sites": [["Sr", "2a", 0, 0, 0], ["Sr", "8h", 0.1888, 0.3902, 0], ["O", "8h", 0.1012, 0.6986, 0]], "relaxed_in": "r²SCAN", "starting_structure": "a calculated one from the Alexandria database"}, "ground_state": {"method": "r²SCAN", "program": "dft", "energy_above_hull_meV_per_atom": 94, "magnetic_order": "none"}, "notes_on_the_results": {"notes": ["By Löwdin's projections, O's p orbital along the axis of Vzz holds 1.68 electrons, and the two across it 1.66 each on average. These counts move charge from anions to cations, so they compare only between sites with like neighbours, and to about 0.03 electron. In our tests an imbalance of under 0.2 electron followed the gradient poorly.", "The remaining notes are on the crystal's structure and ground state.", "In r²SCAN, a gap as narrow as this crystal's is often half the real one, or less."]}, "run_times": {"this_property": ["r²SCAN single point with electric field gradients, 2 runs (9 atoms): 9 s (1,215 k-points) and 14 s (2,592 k-points) on 16 vCPUs (AMD EPYC).", "r²SCAN single point (9 atoms, 500 k-points): 16 s on 4 vCPUs (AMD EPYC).", "Together these used 7.2 vCPU-minutes."]}}